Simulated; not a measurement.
{"formula": "Mo2SeS3", "space_group": "P3m1", "property": "point defect", "of": {"defect": "F on S's site", "site": ["S", "1a", 0, 0, 0.3682]}, "method": {"name": "r²SCAN+rVV10 supercell at one k-point, searched from several starting structures in PBEsol, corrected for its size, and set against HSE06's band edges", "program": "VASP 6.6.1, with our DFT code for the band edges and the permittivity, and pydefect 0.10.1 for the correction", "known_error": "Twenty donors' levels were 0.15 eV from measured ones on average, but the seven deeper than 0.1 eV were 0.4 off and the worst 1.4; formation energies were 0.5 eV off for Schottky and Frenkel pairs, nearly all in halides, and a like calculation of neutral oxygen vacancies was 0.8 eV off."}, "notes": ["F₂ is taken as no richer than at 1000 K and 1 bar, and all else is at 0 K.", "Only the nearest neighbours are listed, so longer bonds may be left out."], "caution": "Some of these results are doubtful; see the notes after them.", "values": {"host_band_gap_eV": 1.17, "stable_charges": [1, 0], "further_charges_may_be_stable": true, "transition_levels": [{"charges": "+1/0", "above_valence_band_eV": null, "below_conduction_band_eV": null}], "formation_energy_with_fermi_level_at_valence_band_top_eV": {"+1": 0.64, "0": null, "-1": 2.97}, "formation_energy_with_fermi_level_in_mid_gap_eV": 1.23, "growth_for_these_energies": {"favours_the_defect": "most", "chemical_potentials_from_elements_at_0_K_eV": {"F": -3.47, "S": -1.49}, "in_equilibrium_with": ["the phases into which the crystal would decompose, in its place", "elemental Mo", "solid Mo₃Se₄S₂ from our own calculations", "solid MoF₃ from the Materials Project"]}, "unpaired_electrons": {"+1": 0, "0": 1}}, "structure": {"cell": {"a": 3.205, "c": 12.595}, "sites": [["Mo", "1a", 0, 0, 0], ["Mo", "1b", "1/3", "2/3", 0.4899], ["Se", "1a", 0, 0, 0.6252], ["S", "1a", 0, 0, 0.3682], ["S", "1b", "1/3", "2/3", 0.1228], ["S", "1b", "1/3", "2/3", 0.8773]], "relaxed_in": "r²SCAN+rVV10", "starting_structure": "a calculated one from the Materials Project"}, "ground_state": {"method": "r²SCAN+rVV10", "program": "our DFT code", "energy_above_hull_meV_per_atom": 7, "magnetic_order": "none"}, "notes_on_the_results": {"notes": ["Charges from +1 to −1 were calculated, in a supercell of 54 atoms whose images lie 9.6 Å apart. There, at one mean-value k-point, away from Γ, VASP relaxed ten defect structures with PBEsol, and then, with r²SCAN+rVV10, the best at each charge that the defect held. A relaxation stops, often at its first step in the second functional, once it is predicted to gain under 4 meV more in the first or 8 meV in the second, and that gain is counted. One that runs out of steps may have up to 50 meV left. The size correction (after Kumagai and Oba) uses a static permittivity of 6.1 to 15.4 by axis. Of three sites it is on the one that is lowest at a charge of +1, by 0.33 and 0.33 eV in PBEsol. Its other charges were started only there, and on another site its levels may differ.", "Aligned by the mean electrostatic potential, HSE06's valence-band top lies 0.26 eV below r²SCAN+rVV10's, and its conduction-band bottom 0.08 eV above r²SCAN+rVV10's, whose gap is 0.83 eV with the supercell's settings. Unless it is said below, a deep level stays put while those edges move, so its depth changes by that edge's shift.", "It isn't known whether the defect can turn negative.", "At a charge of +1, it has 3 Mo at 2.22 Å, where S had 3 Mo at 2.40 Å, and lies 0.3 Å off the site. At a charge of 0 the defect has the localised electron. 53% of its orbital is on one Mo, with 13% in all on two more Mo nearby. The first Mo's bond to F, of 2.22 Å, lengthens by 0.38 Å, its 2 bonds to S, of 2.39 Å, hardly change, and its 3 bonds to Se, of 2.49 to 2.52 Å, shorten by 0.03 Å.", "At a charge of −1 it or the atoms near it can rearrange, but the best such structure that was found misses being stable by 0.41 eV where it comes nearest: it has 2 Mo at 2.15 to 2.19 Å, where S had 3 Mo at 2.40 Å, and lies 0.5 Å off the site.", "These energies put the crystal 7 meV per atom above its competing phases of other formulas, which is within the functional's error, so it is taken as level with them, which narrows the chemical potentials' range or fixes them.", "The following capture's numbers are only for information, and aren't settled, since the energy of one of its two charges isn't. At a charge of 0 the defect can capture a hole from the valence-band top, which frees 0.75 eV. The atoms then move, by 2.1 amu^½ Å in mass-weighted distance, and give 0.30 eV to phonons, so the emission peaks at 0.45 eV. By the forces that set off that motion, the phonons' mean energy is 25 meV, and so the Huang–Rhys factor is 12. That makes the band 0.20 eV wide at half its height in the cold, and 0.30 eV at 300 K. The two states' parabolas cross 0.16 eV up, which is the classical barrier to capture without light. Any error in HSE06's gap passes into these energies.", "At a charge of 0 the electron is loosely trapped. In our tests such ones came out up to 1.1 eV deeper than in HSE06, so that charge's energy and levels aren't settled.", "These numbers aren't settled, and are only for information. With the Fermi level at the valence-band top, the formation energy came out at 1.39 eV at a charge of 0. A localised carrier's energy is from an orbital of the distorted cell without it, and moves with its band edge from r²SCAN to HSE06. Counted from the valence-band top, the runs put the level (+1/0) at 0.75 eV.", "The remaining notes are on the crystal's structure and ground state.", "An estimate puts this formula's other structure higher. It rests on a stored DFT result in our DFT code's r²SCAN, shifted by a fit to the scale of our DFT code's r²SCAN+rVV10. Only the shift depends on a structure that a learned potential relaxed.", "At its size, the gap in r²SCAN+rVV10 is typically 20 to 40% too narrow, by our tests, and can be under half the real one."]}, "run_times": {"this_property": ["Our DFT code, r²SCAN single point, 2 runs (6 atoms): 5 s (98 k-points) and 9 s (432 k-points) on 4 vCPUs (Intel Xeon).", "Our DFT code, r²SCAN single point with band energies, 3 runs (6 atoms, 225 k-points): from 6 s (bands at 4 k-points) to 17 s (bands at 179 k-points) on 4 vCPUs, summing to 31 s.", "Our DFT code, HSE06 single point with band energies (6 atoms, 225 k-points, bands at 2 k-points): 55 s on 16 vCPUs (AMD EPYC).", "Our DFT code, HSE06 single point (6 atoms, 225 k-points): 40 s on 16 vCPUs (AMD EPYC).", "Our DFT code, r²SCAN DFPT Γ-point phonons, permittivity and Born charges with their ground state (6 atoms, 225 k-points, 225-point k-mesh for the density and further k-points of its own for the field's response): 19 s on 16 vCPUs (AMD EPYC).", "pydefect, finite-size charge corrections, 13 runs: 2 to 3 s each on 4 vCPUs, summing to 31 s.", "Its runs, timed or not, include those on the perfect crystal, and any on an element, but not those behind its hull of competing phases."]}}